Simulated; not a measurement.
{"formula": "LaCe2YS4", "space_group": "P2/m", "property": "Bader charges", "method": {"name": "r²SCAN, with Bader's analysis of the density", "program": "our DFT code", "known_error": "In our tests on over 100 crystals, our DFT code's and VASP's mean charges of an element differed by 0.01 e in the median, and by about 0.3 e at most, in perchlorates, where our DFT code's match a calculation with all the electrons."}, "notes": ["Sites are numbered by element in the order of the structure's list, and are given only where an element's atoms differ by 0.05 e or more.", "A Bader charge is not an oxidation state: in a salt it's usually smaller, and in an alloy it also counts how the atoms share the space.", "Our own script averages the atoms' charges, and gives any maximum of the density on a bond between two like atoms of a non-metal or metalloid to those atoms.", "Electrons between the atoms, as in an electride, count as an atom's unless the density has a maximum there.", "The remaining notes are on the crystal's structure and ground state.", "r²SCAN leaves the 4f electron of trivalent Ce at the Fermi level, which can make an insulator a metal. A partly filled 4f shell has several states in r²SCAN, and a calculation can end in one that is up to 0.1 eV per atom above the lowest.", "r²SCAN can give a metal moments that are too large, or that the real one lacks, and can choose the wrong order."], "structure": {"cell": {"a": 7.063, "b": 4.062, "c": 7.05, "beta": 109.32}, "sites": [["La", "1a", 0, 0, 0], ["Ce", "1f", 0, 0.5, 0.5], ["Ce", "1g", 0.5, 0, 0.5], ["Y", "1e", 0.5, 0.5, 0], ["S", "2m", 0.2633, 0, 0.7601], ["S", "2n", 0.2597, 0.5, 0.2473]], "relaxed_in": "r²SCAN", "starting_structure": "a calculated one from the Alexandria database"}, "values": {"mean_charges_e": {"La": 1.56, "Ce": 1.52, "Y": 1.8, "S": -1.6}, "charges_of_unlike_sites_e": {"Ce1": 1.48, "Ce2": 1.57}, "mean_basin_volumes_Å3": {"La": 21.9, "Ce": 21.8, "Y": 15.8, "S": 27.4}}, "ground_state": {"method": "r²SCAN", "program": "our DFT code", "energy_above_hull_meV_per_atom": 12, "magnetic_order": "antiferromagnetic"}, "run_times": {"this_property": ["Our DFT code, r²SCAN single point with Bader charges (16 atoms, 6×6×6 k-mesh, spin-polarised): 18 min on 16 vCPUs (AMD EPYC)."]}}